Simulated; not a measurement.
{"formula": "KNaS", "space_group": "Pnma", "property": "lattice thermal conductivity", "of": {"temperature_K": 300}, "method": {"name": "the phonons' Boltzmann equation with three-phonon, four-phonon and isotope scattering, and wave-like tunnelling between branches, on forces from r²SCAN", "program": "The DFT code, phono3py 4.13 and FourPhonon 1.3, with our own scripts for the force constants", "known_error": "In our test of r²SCAN near 300 K on 44 crystals that are bonded in three dimensions, it lay typically 13% above single crystals' measured values and 50% above polycrystals', and one in ten was off by a factor of 2."}, "notes": ["The crystal is taken as perfectly ordered, and any mixing of its elements on one kind of site, as in a solid solution, would usually lower the conductivity, and greatly if their masses differ widely.", "The conductivity is a mean over directions, for the perfect lattice as it is at 0 K, whether or not that survives to this temperature.", "The force constants were fitted to the forces in 118 randomly displaced supercells, with Born charges found by perturbation theory with r²SCAN.", "The strongest bonds set the cubic forces' share, which says little of a loosely held atom.", "The carriers' medians are weighted by the heat that each mode carries, and that of the free path needn't be the product of the other two. These medians follow whichever modes still carry the heat, so more scattering can raise them.", "Branches are counted from the lowest at each wavevector.", "The phonons' mesh has 637 wavevectors, and a listed mode's share of the heat is that of all its equivalent wavevectors together. The modes nearest Γ also stand for the longer waves that the mesh misses, so their shares, and those of the lowest frequencies, depend on the mesh.", "Tunnelling between branches is in the conductivity, and is left out of the shares of the heat and of the medians.", "Wavevectors q are in the reciprocal axes of the conventional cell.", "The remaining notes are on the crystal's structure and ground state.", "The gap in r²SCAN is typically 20 to 30% too narrow, by our tests."], "values": {"conductivity_W_per_m_K": 2.0, "conductivity_by_axis_W_per_m_K": {"a": 1.9, "b": 2.4, "c": 1.9}, "isotopically_pure_conductivity_W_per_m_K": 2.1, "conductivity_in_100_nm_grains_W_per_m_K": 1.7, "conductivity_by_axis_within_one_100_nm_grain_W_per_m_K": {"a": 1.5, "b": 2.0, "c": 1.6}, "frequency_below_which_heat_is_carried_in_100_nm_grains_cm-1": {"50%": 65, "90%": 171}, "percent_of_heat_by_the_lowest_three_branches_in_100_nm_grains": 61, "lattice_thermal_diffusivity_mm2_per_s": 1.3, "isochoric_heat_capacity_MJ_per_m3_K": 1.58, "heat_carriers": {"median_free_path_nm": 12, "median_speed_km_per_s": 2.4, "median_lifetime_ps": 4.7, "percent_of_heat_capacity_that_carries_half_the_heat": 1.7}, "frequency_below_which_heat_is_carried_cm-1": {"50%": 57, "90%": 165}, "percent_of_heat_by_frequency_cm-1": {"0 to 40": 30, "40 to 60": 22, "60 to 80": 15, "80 to 100": 6, "100 to 120": 3, "120 to 140": 5, "140 to 160": 6, "160 to 180": 5, "180 to 200": 2, "over 200": 5}, "percent_of_heat_by_branch": {"1": 24, "2": 20, "3": 23, "4": 3, "5": 2, "6": 1, "7 to 36": 28}, "modes_that_carry_the_most_heat": [{"branch": 3, "at": "q = (0, 1/13, 0)", "equivalent_wavevectors": 2, "frequency_cm-1": 27, "speed_km_per_s": 4.9, "lifetime_ps": 24, "percent_of_heat": 2.4}, {"branch": 3, "at": "q = (1/7, 0, 0)", "equivalent_wavevectors": 2, "frequency_cm-1": 30, "speed_km_per_s": 4.7, "lifetime_ps": 22, "percent_of_heat": 2.3}, {"branch": 3, "at": "q = (0, 0, 1/7)", "equivalent_wavevectors": 2, "frequency_cm-1": 25, "speed_km_per_s": 4.2, "lifetime_ps": 25, "percent_of_heat": 2.0}, {"branch": 3, "at": "q = (1/7, 1/13, 1/7)", "equivalent_wavevectors": 8, "frequency_cm-1": 50, "speed_km_per_s": 4.7, "lifetime_ps": 6.2, "percent_of_heat": 1.9}, {"branch": 3, "at": "q = (1/7, 0, 1/7)", "equivalent_wavevectors": 4, "frequency_cm-1": 39, "speed_km_per_s": 4.5, "lifetime_ps": 12, "percent_of_heat": 1.8}, {"branch": 3, "at": "q = (0, 1/13, 1/7)", "equivalent_wavevectors": 4, "frequency_cm-1": 41, "speed_km_per_s": 5.1, "lifetime_ps": 9.2, "percent_of_heat": 1.8}, {"branch": 2, "at": "q = (1/7, 1/13, 1/7)", "equivalent_wavevectors": 8, "frequency_cm-1": 30, "speed_km_per_s": 2.9, "lifetime_ps": 14, "percent_of_heat": 1.6}, {"branch": 1, "at": "q = (1/7, 1/13, 0)", "equivalent_wavevectors": 4, "frequency_cm-1": 23, "speed_km_per_s": 2.8, "lifetime_ps": 25, "percent_of_heat": 1.5}], "heat_capacity_weighted_anharmonic_linewidth_percent_of_frequency": 3.2, "cubic_forces_at_classical_thermal_displacements_percent_of_harmonic": 24, "four_phonon_percent_of_heat_carrying_phonons_scattering": 11, "tunnelling_percent_of_conductivity": 12}, "structure": {"cell": {"a": 7.783, "b": 4.632, "c": 8.297}, "sites": [["K", "4c", 0.0121, 0.25, 0.1845], ["Na", "4c", 0.146, 0.25, 0.5757], ["S", "4c", 0.282, 0.25, 0.8953]], "relaxed_in": "r²SCAN", "starting_structure": "a calculated one from the Materials Project"}, "ground_state": {"method": "r²SCAN", "program": "dft", "energy_above_hull_meV_per_atom": 0, "magnetic_order": "none"}, "notes_on_the_results": {"notes": ["The conductivity would be 12% higher without four-phonon scattering, and unchanged in the relaxation-time approximation.", "Our own correction for the longest sound waves, which phono3py's mesh samples poorly, gives 9% of the conductivity.", "The grains' walls are taken to scatter every phonon. The conductivity in grains includes 0.25 W/(m K) of tunnelling, which was calculated again with the walls' scattering added to the modes' widths. The values by axis within one grain include tunnelling.", "Tunnelling isn't calculated again for the mean values without four-phonon scattering and with one isotope of each element, but is held at 0.25 W/(m K).", "By the fitted force constants, the lowest optical mode at Γ is 83 cm⁻¹, with 56% of its kinetic energy on K, 31% on S and 13% on Na; and the lowest mode of the waves that double the cell, at q = (1/2, 0, 0), is 51 cm⁻¹, moving the atoms mostly along c, with 49% of its kinetic energy on K, 31% on S and 21% on Na. A mode can be low because its atoms are heavy, so these shares needn't show which atom is held most loosely.", "A separate calculation of its harmonic spectrum, by frozen waves, found no imaginary mode at its own wavevectors."]}, "run_times": {"this_property": ["Drawing of randomly displaced supercells: 2 s on 4 vCPUs (Intel Xeon).", "r²SCAN single point, 32 runs: from 10 s (48 atoms, 4 k-points) to 23 s (36 atoms, 2×2×2 k-mesh) on 4 vCPUs (AMD EPYC), summing to 9.1 min.", "r²SCAN single point, 90 runs: from 7 s (48 atoms, 6 k-points) to 17 s (60 atoms, 8 k-points) on 16 vCPUs (AMD EPYC), summing to 17 min.", "r²SCAN DFPT permittivity and Born charges with their ground state (12 atoms, 45 k-points, further k-points of its own for the field's response): 12 s on 16 vCPUs (AMD EPYC).", "phono3py and FourPhonon, phonon Boltzmann transport with three-phonon scattering and randomly sampled four-phonon processes, after a fit of force constants to given forces (12 atoms, 637 three-phonon q-points): 2.3 min on 16 vCPUs (Intel Xeon).", "Together these used 5.9 vCPU-hours."]}}